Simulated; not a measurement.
{"formula": "ZrTiCo", "space_group": "Imma", "property": "altermagnetism and spin splitting", "method": {"name": "r²SCAN", "program": "dft", "known_error": "Its classing of a given order agreed with a second analysis for all 137 antiferromagnets in our tests, so it is as sure as the calculated order and structure."}, "notes": ["The remaining notes are on the crystal's structure and ground state.", "r²SCAN puts the magnetic metals Cr, Fe and Co too low in energy beside many of their compounds, so one that has been made can seem unstable, most of all where that element is among its competing phases."], "caution": "The crystal's structure or ground state is in some doubt; see the notes after the results.", "structure": {"cell": {"a": 5.31, "b": 5.46, "c": 6.674}, "sites": [["Zr", "4e", 0, 0.25, 0.609], ["Ti", "4a", 0, 0, 0], ["Co", "4c", 0.25, 0.25, 0.25]], "relaxed_in": "r²SCAN", "starting_structure": "a calculated one from the Alexandria database"}, "values": {"is_altermagnet": false, "largest_spin_moment_within_a_sphere_μB": 0.45}, "ground_state": {"method": "r²SCAN", "program": "dft", "energy_above_hull_meV_per_atom": 62, "magnetic_order": "antiferromagnetic", "kind_of_order_is_decided_in_this_method": false}, "notes_on_the_results": {"notes": ["In the calculated order, spins are opposed in all of the Co–Co pairs at 2.66 Å. The real crystal's pattern can be another.", "It isn't an altermagnet, since a translation takes one spin's atoms to the other's, which makes the two spins' bands the same at every k-point. None of the orders that were searched is one.", "The remaining notes are on the crystal's structure and ground state.", "The magnetic order is undecided, since the lowest states are too close to rank with confidence. DFT often gives a metal weak moments that the real one lacks, so this one's may not be real."]}}